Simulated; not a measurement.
{"formula": "NiAsF", "space_group": "P2_1", "property": "band gap and magnetic moments under pressure", "method": {"name": "r²SCAN, from cells of slightly less and more volume with the shape and atoms relaxed, at 0 K", "program": "dft", "known_error": "In our tests of r²SCAN on nine mostly stiff crystals without moments, the gap's dE/d ln V was on average 1.0 eV from the measured one and its dE/dP 7 meV per GPa, though a soft crystal's error per GPa can be many times that, and those tests say nothing of a magnet's slopes."}, "notes": ["The remaining notes are on the crystal's structure and ground state.", "r²SCAN can choose the wrong magnetic order, or give one to a crystal that really has none."], "caution": "The crystal's structure or ground state is in some doubt; see the notes after the results.", "values": {"gap_slope_with_pressure_meV_per_GPa": -11.9, "gap_slope_with_log_volume_eV": 1.15, "least_direct_gap_slope_with_log_volume_eV": 1.58, "log_moment_slope_with_log_volume": 0.97, "hydrostatic_bulk_modulus_GPa": 96.3}, "structure": {"cell": {"a": 3.45, "b": 4.258, "c": 5.874, "beta": 93.43}, "sites": [["Ni", "2a", 0.2276, 0, 0.2961], ["As", "2a", 0.298, 0.6989, 0.9624], ["F", "2a", 0.2489, 0.3189, 0.5391]], "relaxed_in": "r²SCAN", "starting_structure": "a calculated one from the Open Quantum Materials Database"}, "ground_state": {"method": "r²SCAN", "program": "dft", "energy_above_hull_meV_per_atom": 349, "band_gap_eV": 0.4, "magnetic_order": "antiferromagnetic"}, "notes_on_the_results": {"notes": ["With 2% less and more volume (steps of 0.02 in ln V), and the shape and atoms relaxed, in the same magnetic order, the pressure changes by +2.01 and −1.84 GPa, which is a bulk modulus of 96.3 GPa. Each 1% of volume changes a by 0.29%, b by 0.40% and c by 0.30%, and the angles too.", "The r²SCAN gap changes by −25 meV when squeezed and by +21 meV when stretched, so dE/d ln V is 1.15 eV and dE/dP is −11.9 meV per GPa.", "The least direct gap changes by −34 meV when squeezed and by +29 meV when stretched, so its dE/d ln V is 1.58 eV and its dE/dP is −16.4 meV per GPa.", "The integral of the spin density's size, which is 0.50 μB per atom, changes by −2.01% when squeezed and by +1.87% when stretched, so d ln m/d ln V is 0.97.", "The remaining notes are on the crystal's structure and ground state.", "The crystal's relaxation began in space group Pmn2_1 with 6 atoms in the primitive cell, and didn't keep that symmetry.", "Against the structure on which the magnetic orders were first compared, the lowest one's relaxation strains the crystal by up to 5.2% and shifts atoms by up to 0.16 Å.", "Without a U, the gap in r²SCAN of a compound with moments on an open d shell can be several times too narrow."]}, "run_times": {"this_property": ["r²SCAN relaxation in a fixed cell, 7 runs (12 atoms, 252 k-points, spin-polarised): from 25 s (1 step) to 48 s (5 steps) on 16 vCPUs (AMD EPYC), summing to 4.6 min.", "r²SCAN single point with band energies, 3 runs (12 atoms, 252 k-points, spin-polarised): from 21 s (bands at 63 k-points) to 27 s (bands at 77 k-points) on 16 vCPUs (AMD EPYC), summing to 73 s.", "Together these used 93 vCPU-minutes."]}}